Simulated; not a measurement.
{"step": "SiI4* → SiI3* + I*", "covered_by": "Si*, 9 in the cell, or 7.3 a nm²", "face": "tetragonal MoSi₂(112)", "about": "Part of a network of reactions for the thermal atomic layer deposition of MoSi2 on itself. The slab was cut from the crystal at rev-vdW-DF2's lattice (a = 3.215, c = 7.867 Å), and is 8.3 Å thick, with its lowest 57% of atoms held and Si outermost. In rev-vdW-DF2 it had the lowest surface energy of 19 endings of 9 low-index faces that aren't polar, each in its smallest cell, at chemical potentials midway between those of the film's equilibria with its two neighbouring solids. In rev-vdW-DF2's tests of this slab with Cl, CO and an adatom, a finer k-mesh than the energies' moved an energy of adsorption by up to 0.02 eV (1.8%), a wider cell (where the site was the same) by 0.03 eV (2.3%), and more held layers by 0.09 eV (7.4%), where the percentages are of those energies' mean size. Its outer atoms shift off their symmetric places, in patterns that lie within 0.02 eV a cell of one another. The film is taken to be this form of the crystal, though it may grow in another, or be amorphous.", "method": "Plane-wave PAW DFT in our DFT code. rev-vdW-DF2 made the structures and vibrations, from starts that learned potentials proposed, and r²SCAN+rVV10, optB88-vdW and RPBE are single points on those structures. optB88-vdW is close kin to rev-vdW-DF2, so their agreement shows little. RPBE has no dispersion, so it binds large fragments too weakly, to the slab and to each other. A star marks what is adsorbed. Energies are electronic, with no zero-point energy unless they say so. PET-MAD ran with D3 dispersion. The slab is Mo24Si60, with its lowest 48 atoms held, in a cell of 1.24 nm² by 27.5 Å, with a dipole correction. Its k-mesh is 2×2 shifted for structures and 3×3 for energies, which are extrapolated from a Gaussian smearing of 0.2 eV. Each energy had a search for lower electronic states. rev-vdW-DF2's also tested for a magnet, and the other methods have spin only where it found one. In a bond or a structure the slab's atoms are marked (s) and the layer's (l), and z is from the slab's highest atom under the layer alone. Atoms count as bonded within 1.22 times the sum of their covalent radii plus 0.1 Å, and hollows of different stacking aren't told apart. Wavenumbers are with the slab held still, so by the reduced mass the stretch of a bond to one of its atoms is too low, by up to about half where that atom is much the lighter. The layer is held still too, so the stretch of a heavy atom's bond to one of its light atoms can be several times too low. The layer serves as the surface. Its atoms stay near their places in the lowest arrangement found in which all touch the slab, and none of the slab's moves by over about 1.8 Å. Each energy is taken against that layer alone. Whatever the equation names is added to the whole layer. Whether such a layer would form, or last at a process's temperature, isn't tested here. Each reactant and product is at its lowest found, in a cell of its own with the whole layer. But SiI4* was sought by landing the free molecule, so a lower form may lie behind a barrier. A path may pass through such a form, and the values still count from the given one.", "the_layer_alone_in_rev-vdW-DF2": {"copies_by_their_bonds": {"Si to 1 Mo and 3 Si": 4, "Si to 1 Mo and 1 Si": 2, "Si to 1 Mo and 2 Si": 2, "Si to 2 Mo and 5 Si": 1}, "contacts_of_bonding_length_between_copies": {"Si–Si": 6}, "it_rebuilds_the_face": "It moves atoms of the slab by up to about 1.8 Å."}, "search": "The learned potential PET-MAD began 18 scans and 40 guesses with the bonds half made, and refined the lowest. DFT tried 2 of its lowest paths, and a lower one may exist. Moves between sites are taken to be faster than the step.", "known_errors": ["Against 15 barriers of small molecules on Ru, Rh, Ir and NiAl, derived from measurements (three are those of functionals that match molecular beams, one of them RPBE), the mean absolute error was 0.41 eV (46% of the mean size) in rev-vdW-DF2, 0.50 (55%) in r²SCAN+rVV10, 0.35 (39%) in optB88-vdW and 0.16 (18%) in RPBE. On average rev-vdW-DF2 put the 7 from the gas 0.56 eV (77%) too low, the 5 splittings on the surface 0.29 eV (31%) too low and the 3 recombinations 0.28 eV (22%) too high. In rev-vdW-DF2, 29 differences between them of over 0.2 eV (0.87 on average) were 58% off, and 86% had the right sign. So rev-vdW-DF2 missed our pass mark (0.2 eV and 25%, with differences under 50% off and 85% right in sign). RPBE met it. Trends between faces are barely tested. No measured case had a halogen, a precursor or a large ligand, or was on Mo or a silicide.", "That check is of clean faces. Among spectators only two values were checked, water's binding among O on Ru and CO's barrier to burning among O on Rh (with 0.44 of a layer, against the measured 0.5), and the mean absolute error was 0.18 eV (20% of the mean size) in rev-vdW-DF2, 0.33 (37%) in r²SCAN+rVV10, 0.18 (21%) in optB88-vdW and 0.27 (30%) in RPBE. These are too few for a pass.", "A lower arrangement may exist. A fragment that is no step's reactant has seldom had such a start.", "Of 161 random states and tops on covered faces, a search twice as long from another seed found one lower by over 0.1 eV for 29 (18%), by 1.12 eV at most, and only a higher one for 25. It found one for 1 of the 2 that had none.", "In 14 random cases with no spin in the narrower cells, VASP's r²SCAN+rVV10 gave the saddles' heights over their two ends within 0.008 eV of this program's on average (1.0% of their mean size), and 0.04 eV at worst."], "outcome": "The top is a saddle that was converged on DFT's forces, with a negative curvature along its mode. DFT relaxations from its two sides gave the structures before and after it. Those could stop at 0.05 eV/Å, so either may be a shelf and no true minimum.", "top_above_the_reactants_eV": {"covered": {"rev-vdW-DF2": 0.32, "r²SCAN+rVV10": 0.55, "optB88-vdW": 0.35, "RPBE": 0.59, "range": "0.27 eV, 60% of their mean size (0.23 eV without RPBE)"}}, "top_above_the_free_molecule_eV": {"covered": {"rev-vdW-DF2": -0.58, "r²SCAN+rVV10": -0.32, "optB88-vdW": -0.67, "RPBE": 0.94, "range": "1.61 eV, 257% of their mean size (0.35 eV without RPBE)", "signs": "differ, but only by RPBE's"}}, "top_above_the_products_eV": {"covered": {"rev-vdW-DF2": 1.61, "r²SCAN+rVV10": 2.12, "optB88-vdW": 1.59, "RPBE": 1.75, "range": "0.53 eV, 30% of their mean size (0.53 eV without RPBE)"}}, "reaction_energy_eV": {"covered": {"rev-vdW-DF2": -1.29, "r²SCAN+rVV10": -1.57, "optB88-vdW": -1.24, "RPBE": -1.16, "range": "0.41 eV, 31% of their mean size (0.33 eV without RPBE)", "signs": "agree"}, "clean": {"rev-vdW-DF2": -0.43, "r²SCAN+rVV10": -0.68, "optB88-vdW": -0.48, "RPBE": -0.58}}, "rates": {"about": "By transition-state theory, at kT/h over the highest in free energy of the top and the two sides, with no tunnelling, diffusion or count of equivalent paths. Where two fragments meet, a constant is per site, and is to be multiplied by both coverages. The adsorbate's atoms vibrate harmonically on a rigid slab, with imaginary modes and those under 50 cm⁻¹ raised to that, which understates the entropy of what is loosely bound. They leave out the layer's own vibrations and the entropy of its arrangements.", "°C": [200, 300, 400], "forward": {"rev-vdW-DF2_zero_point_change_to_the_top_eV": -0.03, "rev-vdW-DF2_prefactor_over_the_top_at_300_°C_per_s": "6.8e+12", "log10_rate_constant_per_s": {"rev-vdW-DF2": [9.7, 10.3, 10.7], "r²SCAN+rVV10": [7.2, 8.2, 8.9], "optB88-vdW": [9.3, 10.0, 10.4], "RPBE": [6.8, 7.8, 8.6], "range": [2.9, 2.5, 2.1], "range_without_RPBE": [2.5, 2.1, 1.8]}}, "backward": {"rev-vdW-DF2_zero_point_change_to_the_top_eV": -0.02, "rev-vdW-DF2_prefactor_over_the_top_at_300_°C_per_s": "4.5e+12", "log10_rate_constant_per_s": {"rev-vdW-DF2": [-4.3, -1.3, 0.8], "r²SCAN+rVV10": [-9.8, -5.8, -3.1], "optB88-vdW": [-4.1, -1.1, 1.0], "RPBE": [-5.8, -2.5, -0.2], "range": [5.7, 4.7, 4.1], "range_without_RPBE": [5.7, 4.7, 4.1]}}, "from_the_gas": {"about": "Of an ideal gas that is trapped at every collision, and then either leaves or takes this step, on 15 sites a nm².", "collisions_per_site_and_s_at_10_Pa": [3500.0, 3200.0, 2900.0], "log10_chance_per_collision": {"rev-vdW-DF2": [0.0, -0.1, -0.3], "r²SCAN+rVV10": [-1.4, -1.8, -2.0], "optB88-vdW": [0.0, 0.0, -0.1], "RPBE": [-14.7, -12.8, -11.4], "range": [14.7, 12.8, 11.3], "range_without_RPBE": [1.4, 1.8, 1.9]}}}, "in_rev-vdW-DF2": {"apart": {"SiI4*": "no bond to the slab", "I*": "I to 1 Si", "SiI3*": "Si to 1 Si"}, "along_the_path": {"before": {"eV_against_the_top_on_the_structures_mesh": -0.31, "parting_Si2–I3_Å": 2.48, "bonded": "no bond to the slab"}, "top": {"eV_against_the_top_on_the_structures_mesh": 0.0, "parting_Si2–I3_Å": 3.03, "bonded": "I to 1 Si"}, "after": {"eV_against_the_top_on_the_structures_mesh": -1.08, "parting_Si2–I3_Å": 5.01, "bonded": "Si to 1 Si; I to 1 Si"}}, "at_the_top": {"bonds_to_the_slab_Å": {"I3–Si(l)": [2.79]}, "own_bonds_Å": {"I1–Si2": 2.57, "Si2–I3": 3.03, "Si2–I4": 2.5, "Si2–I5": 2.65}, "bader_charge_e": -0.51, "bader_charges_e": {"I1": -0.39, "Si2": 0.89, "I3": -0.24, "I4": -0.41, "I5": -0.36}, "work_function_eV": {"the_layer_alone": 4.69, "with_it": 5.29}, "wavenumbers_cm-1": "26i 12 20 24 28 45 51 61 64 69 81 91 241 283 319", "structure_Å": "I1 0.00 0.00 3.83; Si2 2.26 -1.18 3.51; I3 2.84 -3.89 2.29; I4 3.04 -1.65 5.84; I5 3.80 0.85 2.82; Si(l) 3.67 -6.12 0.81"}}, "notes": ["SiI4* is bound differently on the clean face (I to 1 Si (×3)), so the two faces' values are of unlike states.", "SiI4* is taken as it lands from the gas, with no full bond from its Si to the slab. A form with one may be much lower, and may be the one in which it lands on another face.", "On the clean face, the saddle's mode hardly changes the reacting I–Si distance, so it's mainly another motion, such as a turn, a slide or an approach to the slab.", "In RPBE the reactant lies above the free molecule at this structure, so barriers and rates from that state mean little there."], "doubts": ["Some of these results are doubtful; see the notes after them."], "notes_on_the_results": {"doubts": ["In rev-vdW-DF2 4 of 5 starts of SiI4* on the clean face didn't stay as they were. The lowest of those became SiI3* + I*, 0.02 eV above the given state, which may be short-lived.", "I* moves an atom of the slab or the layer by 1.0 Å, so it doesn't simply lie on the face as that was cut.", "SiI3* moves an atom of the slab or the layer by 1.03 Å, so it doesn't simply lie on the face as that was cut."]}, "run_times": ["a search for a fragment's layers with the learned potential PET-MAD (113 atoms): 2,237 s on 16 vCPUs (AMD EPYC).", "anneals by molecular dynamics, and relaxations with a learned potential, and not DFT (93 atoms): 83 s on one shared H100.", "relaxations with a learned potential, and not DFT (93 atoms): 1 s on one shared H100.", "rev-vdW-DF2 relaxation of a slab in our DFT code, 5 runs (93 atoms): 57 to 79 s each on 16 vCPUs (AMD EPYC, Intel Xeon).", "rev-vdW-DF2 single point on a slab in our DFT code, with a search for lower electronic states, 4 runs (93 to 98 atoms): 24 to 261 s each on 16 vCPUs (AMD EPYC).", "a search for a fragment's poses with the learned potential PET-MAD (98 atoms): 693 s on 16 vCPUs (Intel Xeon).", "a search for a step's saddles with the learned potential PET-MAD (98 atoms): 1,852 s on 16 vCPUs (AMD EPYC).", "rev-vdW-DF2 search for a saddle and its ends in our DFT code, with the learned potential PET-MAD choosing the steps (98 atoms): 956 s on 16 vCPUs (AMD EPYC).", "r²SCAN+rVV10 single point on a slab in our DFT code, with a search for lower electronic states, 2 runs (93 to 98 atoms): 260 to 376 s each on 16 vCPUs (Intel Xeon).", "optB88-vdW single point on a slab in our DFT code, with a search for lower electronic states, 2 runs (93 to 98 atoms): 48 to 121 s each on 16 vCPUs (AMD EPYC, Intel Xeon).", "RPBE single point on a slab in our DFT code, with a search for lower electronic states, 2 runs (93 to 98 atoms): 52 to 73 s each on 16 vCPUs (AMD EPYC, Intel Xeon).", "rev-vdW-DF2 force constants of an adsorbate by finite differences in our DFT code (98 atoms): 1,177 s on 16 vCPUs (Intel Xeon)."]}